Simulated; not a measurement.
{"formula": "Ta2Pt3S8", "space_group": "Pbam", "property": "dielectric response", "method": {"name": "r²SCAN perturbation theory, at 0 K", "program": "dft", "known_error": "In our tests against measurements, in r²SCAN, electronic permittivities over 5, in transition metals' compounds, were typically 16% too high (12 crystals), and static ones under 20 in those compounds were 13% off (10, mostly measured at room temperature)."}, "notes": ["In our tests on crystals that have gaps under 1.5 eV and no Pb or Bi, the electronic permittivity was up to 40% off.", "The indices and the reflectance, at normal incidence, hold well below the gap and above the vibrations, and the polarisability is by Clausius and Mossotti's relation. A single permittivity is a mean over directions, and the single index and the reflectance follow from the mean electronic permittivity. The principal indices are listed lowest first, and the birefringence is their spread.", "Tensors have x along a and y in the plane of a and b, and a Born tensor is that of the atom at its site's listed position, with a row for each direction of the field. An element's sites are numbered in the structure's order.", "The listed frequencies are harmonic, at Γ and transverse, with each degenerate set given once. Stability away from Γ wasn't calculated.", "The values leave out spin–orbit coupling."], "caution": "Some of these results are doubtful; see the notes after them.", "structure": {"cell": {"a": 10.618, "b": 14.634, "c": 3.46}, "sites": [["Pt", "2a", 0, 0, 0], ["Pt", "4g", 0.1416, 0.2751, 0], ["Ta", "4h", 0.199, 0.8761, 0.5], ["S", "4g", 0.0321, 0.8427, 0], ["S", "4g", 0.2204, 0.9982, 0], ["S", "4h", 0.0703, 0.372, 0.5], ["S", "4h", 0.2362, 0.7107, 0.5]], "relaxed_in": "r²SCAN", "starting_structure": "a calculated one from the Materials Project"}, "values": {"static_permittivity": 12.5, "electronic_permittivity": 10.3, "ionic_permittivity": 2.22, "refractive_index": 3.21, "principal_refractive_indices": [3.045, 3.052, 3.5], "birefringence": 0.455, "reflectance_below_the_gap": 0.275, "electronic_polarisability_Å3_per_formula_unit": 48.5, "static_permittivity_tensor": [[10.6, 0, 0], [0, 10.1, 0], [0, 0, 16.8]], "electronic_permittivity_tensor": [[9.32, 0, 0], [0, 9.27, 0], [0, 0, 12.2]], "born_charges_e": [{"site": "Pt1", "mean": -1.33, "tensor": [[-1.83, -0.06, 0], [-1.0, -0.29, 0], [0, 0, -1.87]]}, {"site": "Pt2", "mean": -0.06, "tensor": [[-0.38, 0.24, 0], [-0.11, -0.29, 0], [0, 0, 0.49]]}, {"site": "Ta", "mean": 3.55, "tensor": [[2.79, -1.38, 0], [-1.2, 2.71, 0], [0, 0, 5.15]]}, {"site": "S1", "mean": -0.72, "tensor": [[-0.62, -0.3, 0], [-0.3, -0.68, 0], [0, 0, -0.86]]}, {"site": "S2", "mean": -1.0, "tensor": [[-0.36, 0.2, 0], [0.65, -1.18, 0], [0, 0, -1.46]]}, {"site": "S3", "mean": -0.63, "tensor": [[-0.63, 0.11, 0], [-0.08, -0.07, 0], [0, 0, -1.19]]}, {"site": "S4", "mean": -0.48, "tensor": [[0.11, 0.24, 0], [0.04, -0.35, 0], [0, 0, -1.19]]}], "infrared_active_frequencies_cm-1": [51, 61, 61, 67, 73, 98, 117, 117, 127, 130, 158, 162, 248, 251, 252, 282, 282, 295, 307, 314, 315, 323, 329, 333, 345, 349, 373, 377, 392, 392, 398, 400], "permittivity_that_each_adds": [0.0, 0.03, 0.56, 0.15, 0.0, 0.6, 0.07, 0.03, 0.0, 0.02, 0.09, 0.11, 0.0, 0.0, 0.01, 0.02, 0.03, 0.28, 0.05, 0.0, 0.0, 0.07, 0.02, 0.0, 0.0, 0.0, 0.01, 0.0, 0.03, 0.0, 0.01, 0.01], "other_optical_frequencies_cm-1": [21, 32, 36, 37, 51, 59, 67, 82, 92, 93, 94, 105, 108, 158, 160, 238, 241, 248, 249, 253, 280, 280, 283, 285, 294, 311, 314, 314, 315, 317, 322, 322, 322, 337, 342, 343, 345, 368, 372, 395, 395, 404, 408], "highest_polar_longitudinal_frequency_cm-1": 401}, "ground_state": {"method": "r²SCAN", "program": "dft", "energy_above_hull_meV_per_atom": 0, "magnetic_order": "none"}, "notes_on_the_results": {"notes": ["The k-mesh may be coarse for the vibrations. It wasn't refined further, since a small error in their forces would change the static permittivity by under 4%.", "The least direct gap is only 1.02 eV in r²SCAN, whose gaps are usually too narrow, so the electronic permittivity and the figures that grow with it may be too large. In our tests r²SCAN's ε∞ was 7% above measurement in GaAs, but 29% in Cu₂O, whose band edge has d states.", "Of the 2.22 that the ions add to the mean permittivity, 0.60 comes from the vibration at 98 cm⁻¹ (kinetic energy 42% Ta, 35% Pt and 23% S), 0.56 from that at 61 cm⁻¹ (92% Pt) and 0.28 from that at 295 cm⁻¹ (76% S and 23% Ta). The polar vibrations' mean frequency, weighted by what each adds and taken over inverse squares, is 90 cm⁻¹.", "The lowest optical vibration's kinetic energy is 39% Pt, 38% Ta and 24% S, and the highest one's 99% S.", "The structure's symmetry forbids piezoelectricity.", "The remaining notes are on the crystal's structure and ground state.", "At its size, the gap in r²SCAN is typically 20 to 40% too narrow, by our tests, and can be under half the real one."]}, "run_times": {"this_property": ["r²SCAN DFPT Γ-point phonons, permittivity and Born charges with their ground state (26 atoms, 60 k-points, 300-point k-mesh for the density and further k-points of its own for the field's response): 4.4 min on 16 vCPUs (AMD EPYC)."]}}